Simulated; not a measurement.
{"formula": "Li3Y2BiSe6", "space_group": "C2/m", "property": "relaxed structure and formation energy", "method": {"name": "r²SCAN", "program": "dft", "known_error": "On compounds other than oxides and halides in our tests, it missed measured formation enthalpies by 0.06 eV per atom and volumes by 1.6% on average. Its competing phases and elements may have used any of our builds. Put on one zero, their energies agreed within 0.13 meV per atom in nine of ten, but about one magnetic run in fifty ended in another state."}, "notes": ["A learned potential took the relaxation's first steps, and DFT finished it. No distortion of lower symmetry was looked for, except any that an order of spins or orbitals brings, so the crystal may be unstable against one.", "The values with spin–orbit coupling rest on a further run, with no atom moved. All the others leave it out. In our tests on four compounds of Pb, formation energies lay 0.12 eV per atom below measured enthalpies on average without the coupling, and 0.03 below with it.", "The hull is built from a list of measured and predicted phases of these elements, in the same method. Most of those were relaxed by a learned potential and then loosely by DFT, which in a few left the potential's cell as it was.", "In our tests the cohesive energies of 22 transition metals missed by 0.4 eV per atom on average, and a compound carries its elements' errors in proportion.", "Without spin–orbit coupling, which lowers free atoms of Tl, Pb, Bi and Po, the cohesive energy is too high.", "A label such as Li1 counts that element's sites, in the structure's order.", "Our list of phases has no other structure of this formula, so none was compared.", "Without spin–orbit coupling, the gap in r²SCAN of a compound of Pb, Bi or Po can be far wider than the real one, as it is in PbTe and Bi₂Te₃.", "With spin–orbit coupling a gap in r²SCAN is usually too narrow, so it needn't be nearer the real one than the gap without."], "values": {"formation_energy_eV_per_atom": -1.577, "energy_above_hull_meV_per_atom": 4, "cohesive_energy_eV_per_atom": 4.11, "band_gap_eV": 2.55, "gap_is_direct": false, "least_direct_gap_eV": 2.82, "density_g_per_cm3": 5.17, "volume_Å3_per_atom": 23.61, "magnetic_order": "none", "formation_energy_with_spin_orbit_eV_per_atom": -1.549, "band_gap_with_spin_orbit_eV": 2.09, "least_direct_gap_with_spin_orbit_eV": 2.22, "dimensions_of_bonding": 3, "is_polar": false, "nearest_neighbours_Å": {"Li–Se": 2.81, "Y–Se": 2.86, "Bi–Se": 2.92}, "neighbours": {"Li1": "6 Se (2 at 2.81 and 4 at 2.87 Å) [LiSe₆ octahedron]", "Li2": "6 Se (2 at 2.81, 2 at 2.87 and 2 at 2.88 Å) [LiSe₆ octahedron, angles 87 to 94°]", "Y": "6 Se (2 at 2.86, 2 at 2.87 and 2 at 2.88 Å) [YSe₆ octahedron]", "Bi": "6 Se at 2.92 Å [BiSe₆ octahedron]", "Se1": "3 Li at 2.81 Å, 2 Y at 2.88 Å and 1 Bi at 2.92 Å", "Se2": "2 Y at 2.86 and 2.87 Å, 3 Li (2 at 2.87 and 1 at 2.88 Å) and 1 Bi at 2.92 Å"}, "shortest_distances_of_other_pairs_Å": {"Li–Li": 3.92, "Li–Bi": 3.98}, "lowest_mixture_of_other_formulas": [{"formula": "LiYSe2", "space_group": "R-3m", "share_of_atoms": 0.667, "formation_energy_eV_per_atom": -1.961, "structure_is_from": "the Materials Project"}, {"formula": "LiBiSe2", "space_group": "R-3m", "share_of_atoms": 0.333, "formation_energy_eV_per_atom": -0.82, "structure_is_by_analogy": true}], "energy_above_that_mixture_meV_per_atom": 4}, "structure": {"cell": {"a": 7.082, "b": 12.271, "c": 6.935, "beta": 109.9}, "sites": [["Li", "2a", 0, 0, 0], ["Li", "4g", 0, 0.3404, 0], ["Y", "4h", 0, 0.1674, 0.5], ["Bi", "2d", 0, 0.5, 0.5], ["Se", "4i", 0.2453, 0, 0.7548], ["Se", "8j", 0.2454, 0.1696, 0.2454]], "relaxed_in": "r²SCAN", "before_relaxation": {"source": "a calculated one from the Alexandria database", "space_group": "C2/m", "cell": {"a": 7.104, "b": 12.309, "c": 6.951, "beta": 109.96}, "sites": [["Li", "2a", 0, 0, 0], ["Li", "4g", 0, 0.3402, 0], ["Y", "4h", 0, 0.1674, 0.5], ["Bi", "2d", 0, 0.5, 0.5], ["Se", "4i", 0.2457, 0, 0.7566], ["Se", "8j", 0.2443, 0.1697, 0.2433]]}}, "notes_on_the_results": {"notes": ["Through its 6 Se, each Li shares edges with 6 Li, 4 Y and 2 Bi, and corners with 4 Y and 2 Bi. Through its 6 Se, Y shares edges with 6 Li, 3 Y and 3 Bi, and corners with 6 Li. Through its 6 Se, Bi shares edges with 6 Li and 6 Y, and corners with 6 Li.", "The formation energy is relative to bcc Li, hcp Y (ferromagnetic in r²SCAN, unlike the real metal; the moments lower that metal by about 40 meV per Y atom), rhombohedral Bi and trigonal Se.", "No moments survive from a start with parallel spins.", "The band gap is indirect, from a point near k = (0.22, 0.17, 0.19) to the zone-boundary point k = (0, 1, 0). The least direct gap lies at the zone-boundary point k = (0, 1, 0). Here k is in the reciprocal axes of the conventional cell."]}, "run_times": {"relaxation_and_ground_state": ["The learned potential PET-MAD, first guess at the structure, which DFT may not use (12 atoms): 12 s on 4 vCPUs (AMD EPYC).", "r²SCAN single point, 3 runs (12 atoms): from 9 s (3×3×3 k-mesh) to 14 s (36 k-points, spin-polarised) on 4 vCPUs, summing to 35 s.", "r²SCAN relaxation (12 atoms, 36 k-points, 5 steps): 43 s on 4 vCPUs (Intel Xeon).", "r²SCAN single point with band energies (12 atoms, 36 k-points, bands at 66 k-points): 13 s on 16 vCPUs (Intel Xeon).", "r²SCAN single point with band energies (12 atoms, 36 k-points, bands at 20 k-points): 30 s on 4 vCPUs (Intel Xeon).", "r²SCAN+SOC single point with band energies, 2 runs (12 atoms, 3×3×3 k-mesh): 10 s (bands at 12 k-points) and 16 s (with a search for the band edges over many further k-points) on 16 vCPUs (Intel Xeon).", "Together these used 18 vCPU-minutes."]}}